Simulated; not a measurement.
{"material": "WC on SiGe(001)", "family": "metallic compounds on silicon and germanium", "design": {"semiconductor": "SiGe", "face": "(001)", "contact": "WC"}, "name": "WC on SiGe(001)", "semiconductor": "SiGe", "semiconductor_face": "(001)", "contact": "WC", "contact_structure": "WC type", "contact_space_group": "P-6m2", "spin": "none, so any magnetic order is left out", "terminating_element": null, "segregated_element": null, "method": "Periodic cells of alternating semiconductor and contact, each with two interfaces and its own orientation of the contact, which takes the strain. The learned potential PET-MAD chose each cell's endings and arrangement. Our DFT code then relaxed all but the semiconductor's middle in r²SCAN (PAW, 480 eV). A barrier joins r²SCAN's Fermi level to the bulk's HSE06 band edges through the electrostatic potential in that middle, with spin–orbit coupling in the valence edge. It and the interface energy are means of the cell's two interfaces. The interface energy is against the bulk semiconductor and the strained contact, whose strain energy is the learned potential's, at the chemical potentials given, which are in the middle of any range that is left free, and against the pure element for any added atoms. That with no reservoir has each cell at the potentials that favour it least, of those that the two crystals allow. A relaxation has settled once its forces are under 0.12 eV/Å and the next step promises under 0.03 eV, or once they are under 0.35 eV/Å and two steps have gained under 0.03 eV.", "check_against_measurements": {"summary": "This method failed its comparison with measurements on such contacts. Against published barriers of 12 compound contacts on Si and Ge, half of them sputtered nitrides and most with one reading, it was 0.30 eV off (root mean square). The difference between two contacts was 0.36 eV off, which is worse than the 0.26 eV of predicting none, and had the right sign in only 7 of 18 pairs that differ by 0.2 eV or more. Three of the nitrides, including the worst miss, had an amorphous layer at the interface, which the calculation lacks, but it fails without them too. SiGe and interface energies are unchecked. So these values are this method's, and aren't known to be a real contact's.", "properties": {}}, "notes": ["every interface is clean and at 0 K; the search lets the outer 3 to 4 Å of each crystal mix, which for a reactive metal can take up most or all of the contact, as that may be only 11 Å thick", "the search is short and can miss the lowest arrangement, and the barriers have no image lowering or band bending", "the k-mesh is shifted to leave out the zone's centre, so states at a band's very edge aren't sampled; a negative barrier means that the Fermi level lies in the band, and its size is rough", "VASP supplied the band edges' small steps from the k-mesh to the true extrema, and the spin–orbit shift", "SiGe is an ordered crystal, which stands for the alloy with equal parts"], "electron_barrier_eV": 0.65, "hole_barrier_eV": 0.38, "hse06_band_gap_eV": 1.03, "interface_energy_J_per_m2": 2.49, "interface_energy_with_no_reservoir_J_per_m2": 2.59, "values_are": "means over the cells", "cells_without_a_result": 0, "barrier_standard_error_eV": 0.07, "barrier_standard_error_is": "from the 0.14 eV by which such a contact's cells usually scatter", "chemical_potentials_against_the_elements_eV": {"Si": 0.01, "Ge": 0.01, "W": -0.23, "C": -0.23}, "cells": [{"contact_face": "(0001)", "contact_strains_percent": [0.7, -3.1], "area_angstrom2": 107.6, "formula": "C60Ge60Si57W76", "electron_barrier_eV": 0.7, "hole_barrier_eV": 0.33, "interface_energy_J_per_m2": 2.53, "rough_electron_barriers_at_the_semiconductors_upper_and_lower_faces_from_the_field_in_its_middle_eV": [0.65, 0.76], "depth_of_the_deepest_atom_whose_bonding_differs_from_the_bulks_angstrom": 4.2, "k_mesh": [4, 2, 1], "largest_force_eV_per_angstrom": 0.053, "relaxation_settled": true, "thickest_mixed_layer_angstrom": 0.6, "contact_atoms": 136, "contact_atoms_over_3.6_angstrom_from_the_semiconductors": 90, "structure_from_the_learned_potential": {"lattice_angstrom": [[3.921, 7.841, 0.0], [-11.762, 3.921, 0.0], [5.398, 1.164, 36.147]], "species": ["W", "W", "W", "W", "W", "W", "W", "W", "W", "W", "W", "W", "W", "W", "W", "C", "C", "C", "C", "C", "C", "C", "C", "C", "C", "C", "C", "C", "C", "C", "W", "W", "W", "W", "W", "W", "W", "W", "W", "W", "W", "W", "W", "W", "W", "Si", "Si", "Si", "Si", "Si", "Si", "Si", "Ge", "Ge", "Ge", "Ge", "Ge", "Ge", "Ge", "Ge", "Ge", "Ge", "Ge", "Ge", "Si", "Ge", "Ge", "Si", "Si", "Si", "Si", "Si", "Si", "Si", "Ge", "Ge", "Ge", "Ge", "Ge", "Ge", "Ge", "Si", "Si", "Si", "Si", "Si", "Si", "Si", "Ge", "Ge", "Ge", "Ge", "Ge", "Ge", "Ge", "Si", "Si", "Si", "Si", "Si", "Si", "Si", "Ge", "Ge", "Ge", "Ge", "Ge", "Ge", "Ge", "Si", "Si", "Si", "Si", "Si", "Si", "Si", "Ge", "Ge", "Ge", "Ge", "Ge", "Ge", "Ge", "Si", "Si", "Si", "Si", "Si", "Si", "Si", "Ge", "Ge", "Ge", "Ge", "Ge", "Ge", "Ge", "Si", "Si", "Si", "Si", "Si", "Si", "Si", "Ge", "Ge", "Ge", "Ge", "Ge", "Ge", "Ge", "W", "Si", "Ge", "Si", "Ge", "Si", "Si", "Si", "Ge", "Ge", "Si", "Si", "W", "W", "W", "W", "W", "W", "W", "W", "W", "W", "W", "W", "W", "W", "W", "C", "C", "C", "C", "C", "C", "C", "C", "C", "C", "C", "C", "C", "C", "C", "W", "W", "W", "W", "W", "W", "W", "W", "W", "W", "W", "W", "W", "W", "W", "C", "C", "C", "C", "C", "C", "C", "C", "C", "C", "C", "C", "C", "C", "C", "W", "W", "W", "W", "W", "W", "W", "W", "W", "W", "W", "W", "W", "W", "W", "C", "C", "C", "C", "C", "C", "C", "C", "C", "C", "C", "C", "C", "C", "C"], "cartesian_positions_angstrom": [[-2.271, 7.122, -14.687], [-3.576, 4.504, -14.686], [-0.704, 4.767, -14.679], [-5.146, 6.864, -14.689], [-6.454, 4.25, -14.687], [-3.841, 9.478, -14.683], [-6.717, 9.218, -14.681], [-8.024, 6.606, -14.682], [0.602, 7.385, -14.676], [2.167, 5.037, -14.679], [-9.329, 3.988, -14.679], [-4.886, 1.895, -14.681], [-2.01, 2.153, -14.673], [3.478, 7.647, -14.674], [0.864, 2.419, -14.675], [-2.197, 5.444, -13.26], [-5.059, 5.197, -13.272], [-3.765, 7.817, -13.262], [-0.896, 8.08, -13.256], [-6.641, 7.565, -13.261], [0.663, 5.728, -13.245], [-7.947, 4.949, -13.256], [-5.334, 10.166, -13.251], [-8.207, 9.905, -13.249], [-0.626, 3.107, -13.236], [1.985, 8.332, -13.243], [-3.501, 2.85, -13.242], [-9.519, 7.306, -13.252], [-6.382, 2.596, -13.258], [-10.81, 4.676, -13.243], [-2.283, 7.104, -11.842], [-0.717, 4.765, -11.816], [-3.571, 4.5, -11.827], [-5.135, 6.844, -11.849], [-6.442, 4.279, -11.848], [2.155, 5.062, -11.833], [-8.028, 6.613, -11.83], [-9.299, 3.985, -11.823], [-2.01, 2.141, -11.805], [3.493, 7.626, -11.811], [0.576, 7.385, -11.8], [-3.851, 9.468, -11.812], [-6.697, 9.212, -11.807], [-4.911, 1.91, -11.813], [0.887, 2.417, -11.805], [-6.617, 7.482, -9.889], [-9.538, 7.462, -9.857], [2.009, 8.27, -9.84], [-6.432, 2.734, -9.892], [-1.079, 8.107, -9.864], [-3.747, 7.731, -9.87], [-10.77, 4.6, -9.859], [-0.592, 3.043, -9.736], [-3.501, 2.79, -9.716], [-7.91, 5.011, -9.689], [-5.308, 10.08, -9.61], [-8.218, 9.873, -9.598], [0.632, 5.827, -9.551], [-5.018, 5.268, -9.576], [-5.878, 8.171, -7.682], [-1.874, 8.433, -7.549], [-5.889, 3.165, -7.552], [-9.877, 4.663, -7.537], [-9.778, 7.188, -7.47], [-1.954, 3.331, -7.574], [-1.954, 0.821, -7.455], [-2.176, 5.458, -9.562], [-0.037, 0.049, -6.24], [-0.028, 3.895, -6.274], [-7.871, 3.903, -6.307], [-7.804, 7.845, -6.256], [0.04, 7.883, -6.239], [-3.891, 3.868, -6.283], [-3.9, 7.841, -6.32], [0.0, 1.96, -4.852], [0.0, 5.881, -4.852], [-7.841, 5.881, -4.852], [-7.841, 9.802, -4.852], [-3.921, 1.96, -4.852], [-3.921, 5.881, -4.852], [-3.921, 9.802, -4.852], [-5.881, 9.802, -3.465], [-9.802, 5.881, -3.465], [-5.881, 1.96, -3.465], [-5.881, 5.881, -3.465], [1.96, 5.881, -3.465], [-1.96, 1.96, -3.465], [-1.96, 5.881, -3.465], [-9.802, 3.921, -2.079], [1.96, 3.921, -2.079], [-5.881, 3.921, -2.079], [-5.881, 7.841, -2.079], [1.96, 7.841, -2.079], [-1.96, 3.921, -2.079], [-1.96, 7.841, -2.079], [-3.921, 7.841, -0.693], [-7.841, 3.921, -0.693], [0.0, 7.841, -0.693], [-3.921, 3.921, -0.693], [-7.841, 7.841, -0.693], [0.0, 0.0, -0.693], [0.0, 3.921, -0.693], [-3.921, 9.802, 0.693], [-7.841, 5.881, 0.693], [-3.921, 1.96, 0.693], [-3.921, 5.881, 0.693], [-7.841, 9.802, 0.693], [0.0, 1.96, 0.693], [0.0, 5.881, 0.693], [-1.96, 5.881, 2.079], [-5.881, 1.96, 2.079], [1.96, 5.881, 2.079], [-1.96, 1.96, 2.079], [-5.881, 5.881, 2.079], [-5.881, 9.802, 2.079], [-9.802, 5.881, 2.079], [-1.96, 7.841, 3.465], [-5.881, 3.921, 3.465], [1.96, 7.841, 3.465], [-1.96, 3.921, 3.465], [-5.881, 7.841, 3.465], [-9.802, 3.921, 3.465], [1.96, 3.921, 3.465], [0.0, 3.921, 4.852], [0.0, 7.841, 4.852], [-7.841, 7.841, 4.852], [0.0, 0.0, 4.852], [-3.921, 3.921, 4.852], [-3.921, 7.841, 4.852], [-7.841, 3.921, 4.852], [-0.104, 5.885, 6.2], [-3.835, 1.945, 6.239], [-7.795, 9.807, 6.302], [0.079, 1.983, 6.226], [-3.972, 5.868, 6.217], [-3.948, 9.786, 6.321], [-7.866, 5.88, 6.247], [1.865, 5.971, 7.503], [-1.835, 2.042, 7.612], [-5.915, 5.717, 7.609], [-1.874, 9.68, 7.604], [-2.057, 5.795, 7.616], [-9.788, 6.084, 7.697], [-5.879, 9.794, 7.847], [2.15, 7.873, 8.864], [-2.041, 7.722, 8.982], [1.817, 4.23, 9.052], [-5.727, 3.698, 9.054], [-1.952, 3.926, 9.102], [-6.135, 7.46, 9.251], [-9.733, 4.441, 9.443], [-5.853, 9.895, 10.359], [-0.088, 4.329, 10.627], [-7.98, 5.928, 10.666], [-3.834, 3.738, 10.664], [-3.813, 8.329, 10.693], [-8.214, 8.538, 10.712], [-7.431, 3.376, 10.718], [-8.261, 10.932, 10.739], [0.314, 1.706, 10.798], [-2.84, 1.14, 10.806], [-0.827, 7.051, 10.924], [-5.268, 5.89, 10.951], [-9.694, 4.636, 12.794], [-6.815, 4.905, 12.805], [1.877, 5.691, 12.814], [-0.831, 0.489, 12.835], [-1.022, 5.412, 12.842], [-5.469, 7.568, 12.855], [-4.183, 10.078, 12.848], [-5.251, 2.53, 12.851], [-2.38, 2.811, 12.868], [-7.053, 9.844, 12.859], [-3.893, 5.131, 12.863], [0.518, 3.124, 12.882], [-8.379, 7.26, 12.88], [-2.57, 7.742, 12.897], [0.232, 8.012, 12.947], [-5.69, 10.825, 14.25], [-6.727, 3.236, 14.254], [0.602, 1.401, 14.253], [-3.874, 3.476, 14.266], [3.194, 6.643, 14.264], [-8.317, 5.564, 14.261], [-5.424, 5.847, 14.266], [1.896, 4.038, 14.285], [-4.11, 8.452, 14.292], [-6.992, 8.196, 14.291], [0.336, 6.349, 14.295], [-0.996, 3.751, 14.296], [-2.542, 6.089, 14.302], [-1.251, 8.733, 14.311], [-2.296, 1.159, 14.311], [-6.81, 4.89, 15.694], [-9.684, 4.628, 15.696], [-4.196, 10.123, 15.699], [-0.792, 0.452, 15.707], [-3.937, 5.149, 15.709], [-7.07, 9.862, 15.706], [-5.501, 7.502, 15.71], [1.821, 5.678, 15.712], [-5.247, 2.542, 15.714], [0.512, 3.061, 15.712], [-8.375, 7.242, 15.709], [-2.369, 2.803, 15.721], [-1.057, 5.41, 15.722], [-2.63, 7.763, 15.724], [0.25, 8.029, 15.733], [-2.549, 6.107, 17.154], [-1.244, 8.725, 17.157], [-4.119, 8.46, 17.151], [-6.988, 8.197, 17.148], [-3.858, 3.493, 17.149], [-6.732, 3.234, 17.142], [-5.682, 10.816, 17.14], [3.205, 6.631, 17.145], [0.332, 6.366, 17.155], [-5.425, 5.848, 17.146], [-8.298, 5.582, 17.141], [0.595, 1.402, 17.142], [-2.281, 1.144, 17.155], [1.899, 4.018, 17.148], [-0.979, 3.752, 17.152], [-2.627, 7.768, 18.593], [-5.242, 2.542, 18.59], [-4.195, 10.121, 18.587], [-7.066, 9.857, 18.587], [-3.935, 5.154, 18.59], [-6.808, 4.892, 18.587], [-9.68, 4.63, 18.586], [-0.791, 0.447, 18.587], [0.251, 8.028, 18.592], [-5.501, 7.505, 18.591], [-8.373, 7.241, 18.589], [0.515, 3.06, 18.589], [-2.363, 2.801, 18.591], [1.822, 5.673, 18.587], [-1.056, 5.413, 18.59], [-2.548, 6.108, 20.029], [-1.242, 8.723, 20.028], [-4.118, 8.462, 20.031], [-6.99, 8.196, 20.033], [-3.855, 3.495, 20.029], [-6.731, 3.234, 20.029], [-5.685, 10.812, 20.028], [3.206, 6.626, 20.026], [0.331, 6.366, 20.024], [-5.423, 5.846, 20.033], [-8.297, 5.583, 20.032], [0.592, 1.401, 20.028], [-2.283, 1.142, 20.026], [1.899, 4.013, 20.029], [-0.977, 3.754, 20.028]]}, "structure_relaxed_in_r2scan": {"lattice_angstrom": [[3.921, 7.841, 0.0], [-11.762, 3.921, 0.0], [5.434, 1.177, 36.154]], "species": ["W", "W", "W", "W", "W", "W", "W", "W", "W", "W", "W", "W", "W", "W", "W", "C", "C", "C", "C", "C", "C", "C", "C", "C", "C", "C", "C", "C", "C", "C", "W", "W", "W", "W", "W", "W", "W", "W", "W", "W", "W", "W", "W", "W", "W", "Si", "Si", "Si", "Si", "Si", "Si", "Si", "Ge", "Ge", "Ge", "Ge", "Ge", "Ge", "Ge", "Ge", "Ge", "Ge", "Ge", "Ge", "Si", "Ge", "Ge", "Si", "Si", "Si", "Si", "Si", "Si", "Si", "Ge", "Ge", "Ge", "Ge", "Ge", "Ge", "Ge", "Si", "Si", "Si", "Si", "Si", "Si", "Si", "Ge", "Ge", "Ge", "Ge", "Ge", "Ge", "Ge", "Si", "Si", "Si", "Si", "Si", "Si", "Si", "Ge", "Ge", "Ge", "Ge", "Ge", "Ge", "Ge", "Si", "Si", "Si", "Si", "Si", "Si", "Si", "Ge", "Ge", "Ge", "Ge", "Ge", "Ge", "Ge", "Si", "Si", "Si", "Si", "Si", "Si", "Si", "Ge", "Ge", "Ge", "Ge", "Ge", "Ge", "Ge", "Si", "Si", "Si", "Si", "Si", "Si", "Si", "Ge", "Ge", "Ge", "Ge", "Ge", "Ge", "Ge", "W", "Si", "Ge", "Si", "Ge", "Si", "Si", "Si", "Ge", "Ge", "Si", "Si", "W", "W", "W", "W", "W", "W", "W", "W", "W", "W", "W", "W", "W", "W", "W", "C", "C", "C", "C", "C", "C", "C", "C", "C", "C", "C", "C", "C", "C", "C", "W", "W", "W", "W", "W", "W", "W", "W", "W", "W", "W", "W", "W", "W", "W", "C", "C", "C", "C", "C", "C", "C", "C", "C", "C", "C", "C", "C", "C", "C", "W", "W", "W", "W", "W", "W", "W", "W", "W", "W", "W", "W", "W", "W", "W", "C", "C", "C", "C", "C", "C", "C", "C", "C", "C", "C", "C", "C", "C", "C"], "cartesian_positions_angstrom": [[-2.248, 7.091, -14.747], [-3.552, 4.473, -14.736], [-0.681, 4.739, -14.73], [-5.123, 6.835, -14.749], [-6.431, 4.228, -14.748], [-3.816, 9.448, -14.741], [-6.695, 9.187, -14.737], [-8.006, 6.585, -14.74], [0.622, 7.361, -14.723], [2.187, 5.017, -14.729], [-9.308, 3.955, -14.746], [-4.868, 1.872, -14.731], [-1.987, 2.126, -14.722], [3.5, 7.617, -14.722], [0.888, 2.39, -14.729], [-2.175, 5.41, -13.296], [-5.033, 5.169, -13.315], [-3.743, 7.783, -13.307], [-0.882, 8.068, -13.285], [-6.624, 7.534, -13.29], [0.685, 5.712, -13.274], [-7.928, 4.937, -13.311], [-5.302, 10.129, -13.3], [-8.182, 9.879, -13.272], [-0.593, 3.072, -13.266], [2.01, 8.3, -13.254], [-3.488, 2.811, -13.264], [-9.504, 7.292, -13.278], [-6.374, 2.576, -13.29], [-10.786, 4.64, -13.281], [-2.25, 7.065, -11.946], [-0.69, 4.742, -11.891], [-3.543, 4.471, -11.879], [-5.103, 6.811, -11.93], [-6.428, 4.282, -11.944], [2.174, 5.056, -11.896], [-8.025, 6.599, -11.897], [-9.253, 3.943, -11.938], [-1.978, 2.112, -11.885], [3.545, 7.6, -11.845], [0.575, 7.391, -11.853], [-3.817, 9.432, -11.896], [-6.664, 9.173, -11.902], [-4.925, 1.89, -11.883], [0.929, 2.363, -11.894], [-6.612, 7.425, -9.915], [-9.642, 7.489, -9.851], [2.024, 8.303, -9.871], [-6.556, 2.908, -9.838], [-1.171, 8.079, -9.834], [-3.668, 7.57, -9.852], [-10.554, 4.278, -9.798], [-0.508, 2.948, -9.767], [-3.548, 2.656, -9.73], [-7.955, 5.013, -9.701], [-5.166, 9.912, -9.582], [-8.114, 9.768, -9.602], [0.511, 5.92, -9.52], [-4.942, 5.356, -9.572], [-5.851, 8.056, -7.702], [-1.873, 8.457, -7.495], [-5.876, 3.156, -7.504], [-9.88, 4.687, -7.475], [-9.789, 7.212, -7.448], [-1.961, 3.297, -7.596], [-1.939, 0.768, -7.48], [-2.13, 5.259, -9.559], [-0.03, 0.039, -6.234], [-0.054, 3.902, -6.279], [-7.862, 3.906, -6.298], [-7.803, 7.852, -6.257], [0.059, 7.873, -6.235], [-3.882, 3.873, -6.28], [-3.887, 7.835, -6.297], [0.0, 1.96, -4.852], [0.0, 5.881, -4.852], [-7.841, 5.881, -4.852], [-7.841, 9.802, -4.852], [-3.921, 1.96, -4.852], [-3.921, 5.881, -4.852], [-3.921, 9.802, -4.852], [-5.881, 9.802, -3.465], [-9.802, 5.881, -3.465], [-5.881, 1.96, -3.465], [-5.881, 5.881, -3.465], [1.96, 5.881, -3.465], [-1.96, 1.96, -3.465], [-1.96, 5.881, -3.465], [-9.802, 3.921, -2.079], [1.96, 3.921, -2.079], [-5.881, 3.921, -2.079], [-5.881, 7.841, -2.079], [1.96, 7.841, -2.079], [-1.96, 3.921, -2.079], [-1.96, 7.841, -2.079], [-3.921, 7.841, -0.693], [-7.841, 3.921, -0.693], [0.0, 7.841, -0.693], [-3.921, 3.921, -0.693], [-7.841, 7.841, -0.693], [0.0, 0.0, -0.693], [0.0, 3.921, -0.693], [-3.921, 9.802, 0.693], [-7.841, 5.881, 0.693], [-3.921, 1.96, 0.693], [-3.921, 5.881, 0.693], [-7.841, 9.802, 0.693], [0.0, 1.96, 0.693], [0.0, 5.881, 0.693], [-1.96, 5.881, 2.079], [-5.881, 1.96, 2.079], [1.96, 5.881, 2.079], [-1.96, 1.96, 2.079], [-5.881, 5.881, 2.079], [-5.881, 9.802, 2.079], [-9.802, 5.881, 2.079], [-1.96, 7.841, 3.465], [-5.881, 3.921, 3.465], [1.96, 7.841, 3.465], [-1.96, 3.921, 3.465], [-5.881, 7.841, 3.465], [-9.802, 3.921, 3.465], [1.96, 3.921, 3.465], [0.0, 3.921, 4.852], [0.0, 7.841, 4.852], [-7.841, 7.841, 4.852], [0.0, 0.0, 4.852], [-3.921, 3.921, 4.852], [-3.921, 7.841, 4.852], [-7.841, 3.921, 4.852], [-0.095, 5.885, 6.194], [-3.84, 1.947, 6.227], [-7.818, 9.813, 6.304], [0.069, 1.976, 6.225], [-3.958, 5.874, 6.201], [-3.969, 9.791, 6.325], [-7.868, 5.887, 6.226], [1.848, 5.972, 7.519], [-1.852, 2.04, 7.601], [-5.911, 5.784, 7.56], [-1.884, 9.747, 7.579], [-2.049, 5.804, 7.603], [-9.778, 6.04, 7.686], [-5.921, 9.787, 7.86], [2.179, 7.884, 8.872], [-2.059, 7.774, 8.914], [1.816, 4.176, 9.022], [-5.729, 3.795, 9.017], [-1.98, 3.919, 9.098], [-6.173, 7.478, 9.238], [-9.685, 4.422, 9.496], [-5.809, 9.864, 10.428], [-0.086, 4.247, 10.604], [-7.87, 5.979, 10.686], [-3.845, 3.647, 10.685], [-3.77, 8.23, 10.709], [-8.352, 8.568, 10.778], [-7.411, 3.424, 10.712], [-8.278, 10.903, 10.724], [0.356, 1.697, 10.847], [-2.893, 1.141, 10.815], [-1.003, 7.199, 10.99], [-5.105, 5.915, 10.898], [-9.624, 4.632, 12.852], [-6.739, 4.888, 12.851], [1.943, 5.68, 12.86], [-0.749, 0.45, 12.884], [-0.941, 5.406, 12.853], [-5.41, 7.521, 12.901], [-4.13, 10.057, 12.868], [-5.191, 2.518, 12.85], [-2.294, 2.793, 12.906], [-6.978, 9.841, 12.894], [-3.833, 5.09, 12.893], [0.575, 3.115, 12.933], [-8.306, 7.258, 12.931], [-2.532, 7.726, 12.945], [0.303, 7.993, 12.994], [-5.627, 10.804, 14.26], [-6.665, 3.21, 14.244], [0.666, 1.394, 14.255], [-3.815, 3.455, 14.26], [3.26, 6.621, 14.28], [-8.242, 5.552, 14.253], [-5.356, 5.829, 14.261], [1.964, 4.028, 14.293], [-4.055, 8.442, 14.287], [-6.922, 8.19, 14.291], [0.402, 6.334, 14.293], [-0.927, 3.741, 14.29], [-2.477, 6.072, 14.29], [-1.182, 8.71, 14.302], [-2.23, 1.138, 14.302], [-6.744, 4.875, 15.713], [-9.618, 4.617, 15.71], [-4.135, 10.106, 15.716], [-0.731, 0.434, 15.728], [-3.87, 5.132, 15.724], [-7.004, 9.848, 15.724], [-5.444, 7.484, 15.728], [1.882, 5.664, 15.73], [-5.188, 2.521, 15.718], [0.578, 3.05, 15.735], [-8.311, 7.228, 15.733], [-2.305, 2.785, 15.728], [-0.996, 5.393, 15.73], [-2.566, 7.745, 15.74], [0.309, 8.011, 15.753], [-2.488, 6.091, 17.146], [-1.185, 8.712, 17.149], [-4.059, 8.448, 17.142], [-6.928, 8.185, 17.146], [-3.796, 3.479, 17.14], [-6.671, 3.22, 17.135], [-5.619, 10.804, 17.139], [3.268, 6.618, 17.143], [0.391, 6.351, 17.15], [-5.366, 5.83, 17.139], [-8.236, 5.569, 17.136], [0.656, 1.39, 17.14], [-2.221, 1.13, 17.146], [1.96, 4.004, 17.147], [-0.917, 3.739, 17.145], [-2.568, 7.753, 18.575], [-5.182, 2.526, 18.571], [-4.135, 10.107, 18.572], [-7.005, 9.842, 18.575], [-3.874, 5.136, 18.57], [-6.749, 4.876, 18.574], [-9.619, 4.615, 18.574], [-0.73, 0.432, 18.572], [0.31, 8.013, 18.575], [-5.441, 7.489, 18.575], [-8.313, 7.226, 18.578], [0.575, 3.045, 18.576], [-2.304, 2.785, 18.572], [1.882, 5.658, 18.575], [-0.996, 5.398, 18.572], [-2.488, 6.099, 19.998], [-1.181, 8.713, 19.999], [-4.059, 8.45, 20.008], [-6.931, 8.183, 20.008], [-3.794, 3.478, 19.999], [-6.673, 3.223, 20.005], [-5.623, 10.803, 20.007], [3.268, 6.612, 20.002], [0.393, 6.354, 19.998], [-5.364, 5.833, 20.005], [-8.235, 5.571, 20.012], [0.653, 1.39, 20.005], [-2.223, 1.128, 19.997], [1.961, 3.999, 20.007], [-0.916, 3.741, 20.0]]}}, {"contact_face": "(10-11)", "contact_strains_percent": [3.3, 1.0], "area_angstrom2": 92.2, "formula": "C55Ge48Si55W56", "electron_barrier_eV": 0.64, "hole_barrier_eV": 0.39, "interface_energy_J_per_m2": 2.3, "rough_electron_barriers_at_the_semiconductors_upper_and_lower_faces_from_the_field_in_its_middle_eV": [0.48, 0.8], "k_mesh": [4, 2, 1], "largest_force_eV_per_angstrom": 0.101, "relaxation_settled": true, "thickest_mixed_layer_angstrom": 0.0, "contact_atoms": 111, "contact_atoms_over_3.6_angstrom_from_the_semiconductors": 65, "structure_from_the_learned_potential": {"lattice_angstrom": [[7.841, 0.0, 0.0], [0.0, 11.762, 0.0], [0.004, -3.487, 35.892]], "species": ["C", "C", "C", "C", "C", "C", "C", "C", "W", "W", "W", "W", "W", "W", "W", "W", "C", "C", "C", "C", "C", "C", "C", "W", "W", "W", "W", "W", "W", "W", "W", "Si", "Si", "Si", "Si", "Si", "Ge", "Ge", "Ge", "Ge", "Ge", "Ge", "Si", "Si", "Si", "Si", "Si", "Si", "Ge", "Ge", "Ge", "Ge", "Ge", "Ge", "Si", "Si", "Si", "Si", "Si", "Si", "Ge", "Ge", "Ge", "Ge", "Ge", "Ge", "Si", "Si", "Si", "Si", "Si", "Si", "Ge", "Ge", "Ge", "Ge", "Ge", "Ge", "Si", "Si", "Si", "Si", "Si", "Si", "Ge", "Ge", "Ge", "Ge", "Ge", "Ge", "Si", "Si", "Si", "Si", "Si", "Si", "Ge", "Ge", "Ge", "Ge", "Ge", "Ge", "Si", "Si", "Si", "Si", "Si", "Si", "Ge", "Ge", "Ge", "Ge", "Ge", "Ge", "Si", "Si", "Si", "Si", "Si", "Si", "Ge", "Ge", "Ge", "Ge", "Ge", "Ge", "Si", "Si", "Si", "Si", "Si", "Si", "Si", "Si", "C", "C", "C", "C", "C", "C", "C", "C", "W", "W", "W", "W", "W", "W", "W", "W", "C", "C", "C", "C", "C", "C", "C", "C", "W", "W", "W", "W", "W", "W", "W", "W", "C", "C", "C", "C", "C", "C", "C", "C", "W", "W", "W", "W", "W", "W", "W", "W", "C", "C", "C", "C", "C", "C", "C", "C", "W", "W", "W", "W", "W", "W", "W", "W", "C", "C", "C", "C", "C", "C", "C", "C", "W", "W", "W", "W", "W", "W", "W", "W"], "cartesian_positions_angstrom": [[3.702, 5.692, -14.961], [7.628, 1.291, -14.96], [3.707, 2.739, -14.958], [7.606, 10.102, -14.916], [7.609, 7.151, -14.895], [7.633, 4.206, -14.897], [3.712, 11.574, -14.888], [3.692, 8.63, -14.87], [1.487, 11.58, -14.61], [1.459, 5.68, -14.602], [5.401, 4.21, -14.609], [5.386, 1.302, -14.598], [1.47, 2.731, -14.597], [1.448, 8.633, -14.568], [5.362, 10.11, -14.561], [5.377, 7.135, -14.538], [5.935, 11.606, -13.125], [2.01, 4.207, -13.121], [1.959, 7.105, -13.074], [5.947, 5.634, -13.035], [2.018, 10.167, -13.019], [5.921, 2.78, -13.032], [2.013, 1.258, -13.03], [3.66, 5.642, -12.804], [7.605, 1.278, -12.787], [3.688, 2.784, -12.774], [7.668, 10.228, -12.741], [7.709, 7.107, -12.706], [3.473, 8.511, -12.659], [7.664, 4.197, -12.647], [3.728, 11.594, -12.64], [5.836, 8.637, -12.481], [5.402, 4.243, -11.619], [1.5, 11.655, -11.566], [6.066, 11.616, -11.21], [2.146, 4.185, -11.206], [3.996, 1.675, -10.495], [0.077, 2.361, -10.493], [0.105, 9.055, -10.456], [3.961, 9.747, -10.466], [3.837, 6.629, -10.434], [7.809, 6.089, -10.386], [5.974, 9.723, -9.101], [5.796, 5.948, -9.066], [2.02, 1.913, -9.079], [1.99, 9.745, -9.051], [1.952, 5.932, -9.029], [5.947, 2.004, -9.08], [5.943, 11.748, -7.702], [1.997, 3.909, -7.672], [1.924, 11.729, -7.655], [5.822, 3.956, -7.662], [5.862, 7.849, -7.585], [1.96, 7.849, -7.566], [3.94, -0.008, -6.295], [3.908, 3.925, -6.233], [3.917, 7.84, -6.212], [-0.001, -0.005, -6.238], [-0.006, 3.93, -6.289], [-0.012, 7.846, -6.222], [3.921, 1.96, -4.852], [3.921, 5.881, -4.852], [3.921, 9.802, -4.852], [0.0, 1.96, -4.852], [0.0, 5.881, -4.852], [0.0, 9.802, -4.852], [5.881, 9.802, -3.465], [5.881, 1.96, -3.465], [5.881, 5.881, -3.465], [1.96, 9.802, -3.465], [1.96, 1.96, -3.465], [1.96, 5.881, -3.465], [5.881, 0.0, -2.079], [5.881, 3.921, -2.079], [5.881, 7.841, -2.079], [1.96, 0.0, -2.079], [1.96, 3.921, -2.079], [1.96, 7.841, -2.079], [0.0, 7.841, -0.693], [0.0, 0.0, -0.693], [0.0, 3.921, -0.693], [3.921, 7.841, -0.693], [3.921, 0.0, -0.693], [3.921, 3.921, -0.693], [0.0, 9.802, 0.693], [0.0, 1.96, 0.693], [0.0, 5.881, 0.693], [3.921, 9.802, 0.693], [3.921, 1.96, 0.693], [3.921, 5.881, 0.693], [1.96, 5.881, 2.079], [1.96, 9.802, 2.079], [1.96, 1.96, 2.079], [5.881, 5.881, 2.079], [5.881, 9.802, 2.079], [5.881, 1.96, 2.079], [1.96, 7.841, 3.465], [1.96, 0.0, 3.465], [1.96, 3.921, 3.465], [5.881, 7.841, 3.465], [5.881, 0.0, 3.465], [5.881, 3.921, 3.465], [3.921, 3.921, 4.852], [3.921, 7.841, 4.852], [3.921, 0.0, 4.852], [7.841, 3.921, 4.852], [7.841, 7.841, 4.852], [7.841, 0.0, 4.852], [3.977, 5.872, 6.198], [3.799, 9.796, 6.289], [3.961, 1.969, 6.25], [7.9, 5.888, 6.199], [7.883, 9.79, 6.251], [7.717, 1.963, 6.29], [1.944, 1.94, 7.499], [5.867, 9.811, 7.501], [5.947, 6.085, 7.546], [2.027, 5.667, 7.55], [1.848, 9.716, 7.876], [5.764, 2.039, 7.879], [1.916, 7.47, 9.011], [5.832, 4.285, 9.013], [5.831, 11.597, 9.022], [1.908, 0.155, 9.024], [1.941, 3.752, 9.009], [5.862, 7.994, 9.009], [0.109, 9.581, 10.382], [4.027, 2.173, 10.383], [7.872, 6.663, 10.411], [3.951, 5.09, 10.412], [3.906, 8.116, 10.423], [7.828, 3.638, 10.424], [7.83, 0.724, 10.432], [3.911, 11.029, 10.433], [0.632, 5.138, 11.606], [4.553, 6.614, 11.608], [4.573, 9.562, 11.65], [0.652, 2.19, 11.652], [0.612, 8.108, 11.668], [4.533, 3.645, 11.671], [4.546, 0.729, 11.68], [0.626, 11.024, 11.682], [2.288, 3.662, 11.847], [6.208, 8.088, 11.846], [6.209, 11.033, 11.865], [2.288, 0.717, 11.866], [2.276, 6.632, 11.86], [6.197, 5.117, 11.862], [6.201, 2.19, 11.954], [2.28, 9.56, 11.954], [6.715, 6.604, 13.463], [2.794, 5.147, 13.463], [2.798, 2.2, 13.478], [6.719, 9.551, 13.477], [2.804, 8.08, 13.492], [6.726, 3.671, 13.494], [6.722, 0.732, 13.501], [2.802, 11.02, 13.501], [0.554, 5.142, 13.781], [4.474, 6.606, 13.781], [4.482, 9.549, 13.803], [0.561, 2.2, 13.804], [0.546, 8.078, 13.805], [4.467, 3.67, 13.807], [4.468, 0.728, 13.816], [0.548, 11.021, 13.816], [4.988, 11.02, 15.363], [1.064, 9.547, 15.365], [4.984, 2.205, 15.368], [1.067, 0.733, 15.364], [4.983, 5.143, 15.357], [1.067, 3.677, 15.356], [4.988, 8.074, 15.354], [1.062, 6.607, 15.356], [6.658, 0.731, 15.681], [2.737, 11.02, 15.68], [6.657, 3.675, 15.678], [2.736, 2.204, 15.676], [6.656, 6.606, 15.67], [2.735, 5.142, 15.67], [6.657, 9.547, 15.674], [2.738, 8.074, 15.674], [7.171, 11.021, 17.231], [3.252, 9.548, 17.231], [7.169, 2.207, 17.239], [3.25, 0.733, 17.231], [7.165, 5.143, 17.244], [3.246, 3.676, 17.239], [7.167, 8.076, 17.234], [3.246, 6.607, 17.239], [1.0, 0.733, 17.548], [4.925, 11.02, 17.546], [0.999, 3.675, 17.552], [4.923, 2.206, 17.554], [1.0, 6.606, 17.551], [4.918, 5.142, 17.556], [1.003, 9.547, 17.546], [4.92, 8.073, 17.549], [1.52, 11.024, 19.101], [5.438, 9.548, 19.102], [1.511, 2.206, 19.102], [5.445, 0.732, 19.096], [1.513, 5.14, 19.121], [5.431, 3.679, 19.129], [1.522, 8.077, 19.102], [5.426, 6.609, 19.126], [3.193, 0.73, 19.407], [7.117, 11.022, 19.411], [3.188, 3.678, 19.428], [7.109, 2.206, 19.43], [3.188, 6.604, 19.438], [7.098, 5.14, 19.446], [3.196, 9.548, 19.416], [7.109, 8.077, 19.417]]}, "structure_relaxed_in_r2scan": {"lattice_angstrom": [[7.841, 0.0, 0.0], [0.0, 11.762, 0.0], [0.029, -3.475, 35.875]], "species": ["C", "C", "C", "C", "C", "C", "C", "C", "W", "W", "W", "W", "W", "W", "W", "W", "C", "C", "C", "C", "C", "C", "C", "W", "W", "W", "W", "W", "W", "W", "W", "Si", "Si", "Si", "Si", "Si", "Ge", "Ge", "Ge", "Ge", "Ge", "Ge", "Si", "Si", "Si", "Si", "Si", "Si", "Ge", "Ge", "Ge", "Ge", "Ge", "Ge", "Si", "Si", "Si", "Si", "Si", "Si", "Ge", "Ge", "Ge", "Ge", "Ge", "Ge", "Si", "Si", "Si", "Si", "Si", "Si", "Ge", "Ge", "Ge", "Ge", "Ge", "Ge", "Si", "Si", "Si", "Si", "Si", "Si", "Ge", "Ge", "Ge", "Ge", "Ge", "Ge", "Si", "Si", "Si", "Si", "Si", "Si", "Ge", "Ge", "Ge", "Ge", "Ge", "Ge", "Si", "Si", "Si", "Si", "Si", "Si", "Ge", "Ge", "Ge", "Ge", "Ge", "Ge", "Si", "Si", "Si", "Si", "Si", "Si", "Ge", "Ge", "Ge", "Ge", "Ge", "Ge", "Si", "Si", "Si", "Si", "Si", "Si", "Si", "Si", "C", "C", "C", "C", "C", "C", "C", "C", "W", "W", "W", "W", "W", "W", "W", "W", "C", "C", "C", "C", "C", "C", "C", "C", "W", "W", "W", "W", "W", "W", "W", "W", "C", "C", "C", "C", "C", "C", "C", "C", "W", "W", "W", "W", "W", "W", "W", "W", "C", "C", "C", "C", "C", "C", "C", "C", "W", "W", "W", "W", "W", "W", "W", "W", "C", "C", "C", "C", "C", "C", "C", "C", "W", "W", "W", "W", "W", "W", "W", "W"], "cartesian_positions_angstrom": [[3.647, 5.682, -14.966], [7.571, 1.283, -14.971], [3.653, 2.729, -14.969], [7.54, 10.078, -14.939], [7.548, 7.135, -14.903], [7.579, 4.198, -14.918], [3.664, 11.566, -14.917], [3.625, 8.62, -14.879], [1.42, 11.569, -14.65], [1.391, 5.67, -14.631], [5.342, 4.203, -14.643], [5.315, 1.299, -14.63], [1.4, 2.713, -14.63], [1.373, 8.621, -14.607], [5.293, 10.098, -14.602], [5.31, 7.123, -14.569], [5.85, 11.602, -13.145], [1.932, 4.185, -13.133], [1.902, 7.101, -13.112], [5.882, 5.636, -13.05], [1.949, 10.156, -13.063], [5.854, 2.777, -13.073], [1.943, 1.234, -13.069], [3.569, 5.635, -12.84], [7.513, 1.235, -12.819], [3.598, 2.79, -12.815], [7.581, 10.229, -12.808], [7.624, 7.089, -12.728], [3.367, 8.537, -12.703], [7.571, 4.181, -12.755], [3.645, 11.574, -12.75], [5.759, 8.622, -12.508], [5.356, 4.226, -11.672], [1.462, 11.633, -11.612], [5.898, 11.61, -11.253], [2.0, 4.157, -11.236], [4.044, 1.745, -10.504], [0.121, 2.268, -10.498], [0.064, 9.122, -10.474], [3.96, 9.525, -10.38], [3.852, 6.621, -10.43], [7.869, 6.188, -10.353], [5.984, 9.682, -9.06], [5.826, 5.959, -9.084], [2.067, 1.897, -9.08], [1.956, 9.72, -9.025], [2.005, 5.979, -9.004], [5.989, 2.031, -9.08], [5.963, 11.749, -7.721], [2.031, 3.916, -7.69], [1.935, 11.722, -7.657], [5.844, 3.974, -7.667], [5.871, 7.822, -7.552], [1.952, 7.852, -7.518], [3.95, -0.008, -6.301], [3.928, 3.929, -6.233], [3.919, 7.833, -6.192], [0.006, -0.008, -6.238], [0.014, 3.932, -6.296], [-0.016, 7.849, -6.192], [3.921, 1.96, -4.852], [3.921, 5.881, -4.852], [3.921, 9.802, -4.852], [0.0, 1.96, -4.852], [0.0, 5.881, -4.852], [0.0, 9.802, -4.852], [5.881, 9.802, -3.465], [5.881, 1.96, -3.465], [5.881, 5.881, -3.465], [1.96, 9.802, -3.465], [1.96, 1.96, -3.465], [1.96, 5.881, -3.465], [5.881, 0.0, -2.079], [5.881, 3.921, -2.079], [5.881, 7.841, -2.079], [1.96, 0.0, -2.079], [1.96, 3.921, -2.079], [1.96, 7.841, -2.079], [0.0, 7.841, -0.693], [0.0, 0.0, -0.693], [0.0, 3.921, -0.693], [3.921, 7.841, -0.693], [3.921, 0.0, -0.693], [3.921, 3.921, -0.693], [0.0, 9.802, 0.693], [0.0, 1.96, 0.693], [0.0, 5.881, 0.693], [3.921, 9.802, 0.693], [3.921, 1.96, 0.693], [3.921, 5.881, 0.693], [1.96, 5.881, 2.079], [1.96, 9.802, 2.079], [1.96, 1.96, 2.079], [5.881, 5.881, 2.079], [5.881, 9.802, 2.079], [5.881, 1.96, 2.079], [1.96, 7.841, 3.465], [1.96, 0.0, 3.465], [1.96, 3.921, 3.465], [5.881, 7.841, 3.465], [5.881, 0.0, 3.465], [5.881, 3.921, 3.465], [3.921, 3.921, 4.852], [3.921, 7.841, 4.852], [3.921, 0.0, 4.852], [7.841, 3.921, 4.852], [7.841, 7.841, 4.852], [7.841, 0.0, 4.852], [3.968, 5.874, 6.196], [3.802, 9.792, 6.294], [3.975, 1.969, 6.25], [7.888, 5.888, 6.196], [7.896, 9.793, 6.249], [7.721, 1.969, 6.294], [1.961, 1.932, 7.502], [5.883, 9.827, 7.502], [5.938, 6.072, 7.544], [2.017, 5.688, 7.545], [1.857, 9.716, 7.881], [5.775, 2.045, 7.884], [1.903, 7.483, 9.027], [5.824, 4.278, 9.027], [5.806, 11.616, 9.043], [1.885, 0.143, 9.042], [1.922, 3.765, 9.007], [5.844, 7.994, 9.007], [0.129, 9.591, 10.41], [4.051, 2.166, 10.41], [7.882, 6.67, 10.456], [3.962, 5.086, 10.457], [3.916, 8.141, 10.461], [7.836, 3.615, 10.462], [7.826, 0.749, 10.477], [3.905, 11.008, 10.477], [0.61, 5.141, 11.593], [4.531, 6.615, 11.593], [4.562, 9.559, 11.66], [0.642, 2.198, 11.661], [0.61, 8.109, 11.68], [4.532, 3.647, 11.681], [4.532, 0.722, 11.683], [0.611, 11.035, 11.684], [2.285, 3.664, 11.91], [6.205, 8.092, 11.909], [6.198, 11.034, 11.929], [2.277, 0.723, 11.929], [2.27, 6.632, 11.916], [6.191, 5.124, 11.916], [6.188, 2.19, 11.977], [2.266, 9.566, 11.976], [6.69, 6.608, 13.457], [2.77, 5.148, 13.457], [2.774, 2.204, 13.477], [6.694, 9.552, 13.476], [2.79, 8.078, 13.48], [6.711, 3.678, 13.482], [6.706, 0.728, 13.497], [2.786, 11.029, 13.496], [0.542, 5.149, 13.776], [4.463, 6.607, 13.775], [4.47, 9.552, 13.801], [0.55, 2.204, 13.802], [0.535, 8.08, 13.805], [4.456, 3.676, 13.806], [4.456, 0.733, 13.812], [0.535, 11.024, 13.812], [4.974, 11.024, 15.348], [1.052, 9.548, 15.346], [4.972, 2.209, 15.349], [1.052, 0.734, 15.35], [4.968, 5.146, 15.34], [1.048, 3.683, 15.34], [4.968, 8.072, 15.338], [1.049, 6.608, 15.338], [6.639, 0.734, 15.664], [2.72, 11.024, 15.661], [6.642, 3.679, 15.658], [2.722, 2.207, 15.661], [6.638, 6.609, 15.651], [2.718, 5.145, 15.652], [6.641, 9.549, 15.658], [2.721, 8.076, 15.655], [7.156, 11.019, 17.205], [3.234, 9.551, 17.205], [7.153, 2.209, 17.213], [3.234, 0.738, 17.208], [7.146, 5.147, 17.217], [3.229, 3.676, 17.213], [7.15, 8.076, 17.205], [3.229, 6.606, 17.214], [0.978, 0.736, 17.525], [4.904, 11.023, 17.52], [0.977, 3.677, 17.527], [4.899, 2.209, 17.528], [0.975, 6.607, 17.524], [4.897, 5.143, 17.53], [0.98, 9.549, 17.519], [4.896, 8.078, 17.525], [1.503, 11.022, 19.071], [5.42, 9.554, 19.072], [1.496, 2.208, 19.074], [5.419, 0.733, 19.075], [1.485, 5.142, 19.094], [5.405, 3.673, 19.104], [1.492, 8.077, 19.072], [5.411, 6.611, 19.089], [3.16, 0.731, 19.376], [7.091, 11.023, 19.374], [3.16, 3.682, 19.395], [7.081, 2.207, 19.392], [3.157, 6.607, 19.399], [7.066, 5.137, 19.406], [3.169, 9.553, 19.375], [7.075, 8.081, 19.381]]}}, {"contact_face": "(10-10)", "contact_strains_percent": [3.0, 0.3], "area_angstrom2": 76.9, "formula": "C51Ge40Si44W54", "electron_barrier_eV": 0.65, "hole_barrier_eV": 0.38, "interface_energy_J_per_m2": 2.62, "depth_of_the_deepest_atom_whose_bonding_differs_from_the_bulks_angstrom": 4.1, "k_mesh": [4, 4, 1], "largest_force_eV_per_angstrom": 0.113, "relaxation_settled": true, "thickest_mixed_layer_angstrom": 0.0, "contact_atoms": 105, "contact_atoms_over_3.6_angstrom_from_the_semiconductors": 71, "structure_from_the_learned_potential": {"lattice_angstrom": [[3.921, 7.841, 0.0], [-7.841, 3.921, 0.0], [-1.872, -1.221, 37.938]], "species": ["C", "C", "C", "C", "C", "C", "C", "C", "C", "W", "W", "W", "W", "W", "W", "W", "W", "W", "C", "C", "C", "C", "C", "C", "Si", "Si", "Si", "Si", "Si", "Si", "Ge", "Ge", "Ge", "Ge", "Ge", "Si", "Si", "Si", "Si", "Si", "Ge", "Ge", "Ge", "Ge", "Ge", "Si", "Si", "Si", "Si", "Si", "Ge", "Ge", "Ge", "Ge", "Ge", "Si", "Si", "Si", "Si", "Si", "Ge", "Ge", "Ge", "Ge", "Ge", "Si", "Si", "Si", "Si", "Si", "Ge", "Ge", "Ge", "Ge", "Ge", "Si", "Si", "Si", "Si", "Si", "Ge", "Ge", "Ge", "Ge", "Ge", "Si", "Si", "Si", "Si", "Si", "Ge", "Ge", "Ge", "Ge", "Ge", "Si", "Si", "Si", "Si", "Si", "Ge", "Ge", "Ge", "Ge", "Ge", "Si", "Si", "Si", "W", "W", "W", "W", "W", "W", "W", "W", "W", "C", "C", "C", "C", "C", "C", "C", "C", "C", "W", "W", "W", "W", "W", "W", "W", "W", "W", "C", "C", "C", "C", "C", "C", "C", "C", "C", "W", "W", "W", "W", "W", "W", "W", "W", "W", "C", "C", "C", "C", "C", "C", "C", "C", "C", "W", "W", "W", "W", "W", "W", "W", "W", "W", "C", "C", "C", "C", "C", "C", "C", "C", "C", "W", "W", "W", "W", "W", "W", "W", "W", "W"], "cartesian_positions_angstrom": [[1.93, 3.805, -15.724], [-2.015, 9.052, -15.707], [-4.627, 3.804, -15.698], [-3.307, 6.416, -15.707], [-1.994, 2.5, -15.654], [3.24, 6.416, -15.659], [-0.694, 5.135, -15.656], [0.612, 1.193, -15.637], [0.613, 7.729, -15.607], [-4.637, 7.042, -14.066], [0.663, 4.469, -14.048], [-3.302, 3.183, -14.027], [-0.79, 8.435, -13.999], [-3.28, 9.683, -14.014], [-0.69, 1.892, -13.986], [-2.03, 5.77, -13.984], [2.0, 6.994, -13.938], [-5.92, 4.475, -13.928], [-3.937, 5.067, -13.317], [-1.326, 10.393, -13.323], [-5.16, 8.93, -13.262], [1.193, 2.588, -13.268], [-2.739, 7.739, -13.252], [-1.281, 3.82, -13.226], [-0.033, 6.499, -12.564], [1.167, 8.939, -12.543], [3.867, 7.774, -12.294], [-3.962, 8.017, -11.824], [-0.048, 3.554, -11.801], [-4.471, 4.095, -11.766], [-3.77, 2.083, -10.506], [-3.872, 9.959, -10.466], [-0.039, 1.675, -10.374], [-0.022, 5.61, -10.366], [-4.033, 6.009, -10.342], [-1.881, 9.787, -9.131], [1.979, 5.896, -9.079], [-2.002, 5.86, -9.047], [-5.947, 5.883, -8.968], [-1.943, 2.0, -8.983], [-1.95, 7.844, -7.683], [-5.85, 3.882, -7.648], [1.953, 3.954, -7.625], [1.932, 7.842, -7.645], [-1.954, 3.946, -7.592], [-0.013, 7.84, -6.248], [-3.922, 3.917, -6.228], [-3.909, 7.846, -6.259], [0.001, -0.013, -6.266], [0.008, 3.938, -6.224], [-3.921, 1.96, -4.852], [-3.921, 5.881, -4.852], [-3.921, 9.802, -4.852], [0.0, 1.96, -4.852], [0.0, 5.881, -4.852], [1.96, 5.881, -3.465], [-1.96, 1.96, -3.465], [-1.96, 5.881, -3.465], [-1.96, 9.802, -3.465], [-5.881, 5.881, -3.465], [1.96, 7.841, -2.079], [-1.96, 3.921, -2.079], [-1.96, 7.841, -2.079], [-5.881, 3.921, -2.079], [1.96, 3.921, -2.079], [-3.921, 7.841, -0.693], [0.0, 0.0, -0.693], [0.0, 3.921, -0.693], [0.0, 7.841, -0.693], [-3.921, 3.921, -0.693], [-3.921, 9.802, 0.693], [0.0, 1.96, 0.693], [0.0, 5.881, 0.693], [-3.921, 1.96, 0.693], [-3.921, 5.881, 0.693], [-1.96, 5.881, 2.079], [-1.96, 9.802, 2.079], [-5.881, 5.881, 2.079], [1.96, 5.881, 2.079], [-1.96, 1.96, 2.079], [-1.96, 7.841, 3.465], [-5.881, 3.921, 3.465], [1.96, 3.921, 3.465], [1.96, 7.841, 3.465], [-1.96, 3.921, 3.465], [0.0, 3.921, 4.852], [0.0, 7.841, 4.852], [-3.921, 3.921, 4.852], [-3.921, 7.841, 4.852], [0.0, 0.0, 4.852], [0.065, 5.897, 6.233], [-3.888, 1.984, 6.268], [-3.857, 5.842, 6.173], [-3.965, 9.798, 6.214], [-0.067, 1.969, 6.371], [-2.008, 9.602, 7.533], [-1.912, 5.795, 7.565], [-5.766, 5.813, 7.561], [1.968, 6.04, 7.73], [-2.113, 2.032, 7.943], [-4.932, 7.676, 8.853], [-2.394, 7.634, 8.962], [-1.898, 4.114, 9.264], [2.509, 7.927, 9.395], [-2.61, 10.474, 9.644], [0.102, 9.132, 9.785], [-5.306, 5.168, 9.785], [1.202, 5.242, 9.852], [-3.241, 5.804, 11.364], [-5.83, 7.18, 11.386], [0.747, 7.197, 11.417], [-4.535, 3.216, 11.422], [-1.88, 8.487, 11.416], [-4.534, 9.8, 11.462], [-7.164, 4.555, 11.441], [-1.924, 1.937, 11.492], [-0.601, 4.543, 11.446], [-3.874, 7.805, 12.165], [-1.25, 6.5, 12.179], [0.07, 2.603, 12.205], [-2.59, 3.891, 12.256], [2.652, 7.818, 12.298], [-5.18, 5.206, 12.283], [0.04, 9.124, 12.306], [-2.545, 10.435, 12.308], [1.358, 5.209, 12.309], [-2.562, 7.16, 13.87], [-5.168, 8.464, 13.902], [-1.253, 3.249, 13.91], [-6.486, 5.862, 13.907], [-3.868, 4.557, 13.91], [-3.87, 11.084, 13.925], [0.045, 5.862, 13.919], [1.356, 8.472, 13.932], [-1.255, 9.784, 13.934], [0.705, 3.898, 14.752], [-0.601, 1.29, 14.759], [2.007, 6.507, 14.767], [-1.909, 5.211, 14.742], [-3.215, 2.6, 14.766], [-0.61, 7.812, 14.753], [-4.518, 6.516, 14.74], [-5.828, 3.905, 14.764], [-3.214, 9.114, 14.748], [0.702, 7.163, 16.431], [-0.603, 4.553, 16.424], [-1.91, 1.939, 16.432], [-1.912, 8.468, 16.426], [-3.215, 5.86, 16.421], [-4.522, 3.246, 16.433], [-4.523, 9.776, 16.427], [-5.828, 7.166, 16.423], [-7.137, 4.553, 16.43], [1.356, 5.204, 17.263], [0.049, 2.593, 17.262], [2.662, 7.818, 17.267], [-1.259, 6.511, 17.264], [-2.563, 3.901, 17.264], [0.049, 9.123, 17.268], [-3.87, 7.817, 17.26], [-5.176, 5.207, 17.261], [-2.564, 10.43, 17.264], [1.353, 8.468, 18.94], [0.049, 5.86, 18.936], [-1.257, 3.248, 18.933], [-1.256, 9.775, 18.935], [-2.563, 7.165, 18.934], [-3.868, 4.552, 18.932], [-3.873, 11.083, 18.93], [-5.177, 8.474, 18.928], [-6.486, 5.856, 18.925], [2.004, 6.512, 19.774], [0.703, 3.903, 19.76], [-0.612, 1.28, 19.763], [-0.605, 7.812, 19.781], [-1.91, 5.21, 19.773], [-3.217, 2.59, 19.77], [-3.218, 9.124, 19.767], [-4.522, 6.511, 19.758], [-5.83, 3.893, 19.758], [-1.916, 1.933, 21.438], [0.695, 7.155, 21.479], [-0.599, 4.566, 21.446], [-4.521, 3.241, 21.433], [-1.91, 8.461, 21.452], [-3.214, 5.86, 21.452], [-7.148, 4.536, 21.423], [-4.531, 9.787, 21.444], [-5.83, 7.165, 21.415]]}, "structure_relaxed_in_r2scan": {"lattice_angstrom": [[3.921, 7.841, 0.0], [-7.841, 3.921, 0.0], [-1.846, -1.228, 37.921]], "species": ["C", "C", "C", "C", "C", "C", "C", "C", "C", "W", "W", "W", "W", "W", "W", "W", "W", "W", "C", "C", "C", "C", "C", "C", "Si", "Si", "Si", "Si", "Si", "Si", "Ge", "Ge", "Ge", "Ge", "Ge", "Si", "Si", "Si", "Si", "Si", "Ge", "Ge", "Ge", "Ge", "Ge", "Si", "Si", "Si", "Si", "Si", "Ge", "Ge", "Ge", "Ge", "Ge", "Si", "Si", "Si", "Si", "Si", "Ge", "Ge", "Ge", "Ge", "Ge", "Si", "Si", "Si", "Si", "Si", "Ge", "Ge", "Ge", "Ge", "Ge", "Si", "Si", "Si", "Si", "Si", "Ge", "Ge", "Ge", "Ge", "Ge", "Si", "Si", "Si", "Si", "Si", "Ge", "Ge", "Ge", "Ge", "Ge", "Si", "Si", "Si", "Si", "Si", "Ge", "Ge", "Ge", "Ge", "Ge", "Si", "Si", "Si", "W", "W", "W", "W", "W", "W", "W", "W", "W", "C", "C", "C", "C", "C", "C", "C", "C", "C", "W", "W", "W", "W", "W", "W", "W", "W", "W", "C", "C", "C", "C", "C", "C", "C", "C", "C", "W", "W", "W", "W", "W", "W", "W", "W", "W", "C", "C", "C", "C", "C", "C", "C", "C", "C", "W", "W", "W", "W", "W", "W", "W", "W", "W", "C", "C", "C", "C", "C", "C", "C", "C", "C", "W", "W", "W", "W", "W", "W", "W", "W", "W"], "cartesian_positions_angstrom": [[1.891, 3.791, -15.713], [-2.056, 9.02, -15.681], [-4.653, 3.797, -15.679], [-3.345, 6.41, -15.69], [-2.043, 2.501, -15.639], [3.209, 6.4, -15.649], [-0.735, 5.13, -15.646], [0.578, 1.173, -15.621], [0.575, 7.727, -15.571], [-4.675, 7.045, -14.059], [0.641, 4.479, -14.072], [-3.331, 3.172, -14.012], [-0.802, 8.477, -13.989], [-3.328, 9.649, -14.015], [-0.716, 1.929, -14.001], [-2.067, 5.75, -13.984], [1.963, 6.939, -13.967], [-5.957, 4.487, -13.932], [-3.98, 5.048, -13.336], [-1.367, 10.365, -13.35], [-5.185, 8.927, -13.276], [1.154, 2.595, -13.267], [-2.76, 7.723, -13.276], [-1.286, 3.825, -13.244], [-0.081, 6.515, -12.56], [1.246, 8.894, -12.492], [3.707, 7.813, -12.187], [-3.946, 8.019, -11.821], [-0.025, 3.469, -11.838], [-4.529, 4.136, -11.753], [-3.726, 2.09, -10.538], [-3.862, 9.948, -10.452], [-0.011, 1.684, -10.307], [0.005, 5.578, -10.405], [-4.009, 6.02, -10.335], [-1.855, 9.788, -9.133], [1.982, 5.899, -9.064], [-1.972, 5.848, -9.043], [-5.903, 5.897, -8.923], [-1.936, 2.007, -8.942], [-1.929, 7.842, -7.684], [-5.824, 3.878, -7.644], [1.958, 3.966, -7.604], [1.934, 7.84, -7.632], [-1.95, 3.955, -7.573], [-0.008, 7.837, -6.239], [-3.912, 3.917, -6.217], [-3.896, 7.845, -6.26], [0.013, -0.017, -6.27], [0.012, 3.944, -6.216], [-3.921, 1.96, -4.852], [-3.921, 5.881, -4.852], [-3.921, 9.802, -4.852], [0.0, 1.96, -4.852], [0.0, 5.881, -4.852], [1.96, 5.881, -3.465], [-1.96, 1.96, -3.465], [-1.96, 5.881, -3.465], [-1.96, 9.802, -3.465], [-5.881, 5.881, -3.465], [1.96, 7.841, -2.079], [-1.96, 3.921, -2.079], [-1.96, 7.841, -2.079], [-5.881, 3.921, -2.079], [1.96, 3.921, -2.079], [-3.921, 7.841, -0.693], [0.0, 0.0, -0.693], [0.0, 3.921, -0.693], [0.0, 7.841, -0.693], [-3.921, 3.921, -0.693], [-3.921, 9.802, 0.693], [0.0, 1.96, 0.693], [0.0, 5.881, 0.693], [-3.921, 1.96, 0.693], [-3.921, 5.881, 0.693], [-1.96, 5.881, 2.079], [-1.96, 9.802, 2.079], [-5.881, 5.881, 2.079], [1.96, 5.881, 2.079], [-1.96, 1.96, 2.079], [-1.96, 7.841, 3.465], [-5.881, 3.921, 3.465], [1.96, 3.921, 3.465], [1.96, 7.841, 3.465], [-1.96, 3.921, 3.465], [0.0, 3.921, 4.852], [0.0, 7.841, 4.852], [-3.921, 3.921, 4.852], [-3.921, 7.841, 4.852], [0.0, 0.0, 4.852], [0.069, 5.909, 6.23], [-3.907, 1.984, 6.25], [-3.856, 5.845, 6.184], [-3.93, 9.799, 6.224], [-0.072, 1.981, 6.348], [-1.979, 9.632, 7.581], [-1.893, 5.814, 7.565], [-5.786, 5.81, 7.577], [1.988, 6.06, 7.72], [-2.105, 2.083, 7.857], [-4.926, 7.7, 8.863], [-2.41, 7.639, 8.974], [-1.893, 4.111, 9.237], [2.474, 8.039, 9.31], [-2.63, 10.469, 9.695], [0.048, 9.114, 9.781], [-5.313, 5.172, 9.799], [1.221, 5.248, 9.876], [-3.251, 5.799, 11.371], [-5.852, 7.157, 11.413], [0.708, 7.154, 11.444], [-4.532, 3.189, 11.44], [-1.918, 8.459, 11.443], [-4.538, 9.773, 11.492], [-7.196, 4.534, 11.446], [-1.929, 1.914, 11.501], [-0.618, 4.519, 11.43], [-3.902, 7.783, 12.178], [-1.265, 6.472, 12.184], [0.056, 2.583, 12.204], [-2.608, 3.873, 12.222], [2.629, 7.786, 12.276], [-5.205, 5.179, 12.25], [0.021, 9.099, 12.29], [-2.549, 10.422, 12.299], [1.346, 5.185, 12.267], [-2.577, 7.137, 13.894], [-5.188, 8.445, 13.917], [-1.269, 3.223, 13.92], [-6.498, 5.837, 13.917], [-3.887, 4.534, 13.914], [-3.882, 11.061, 13.938], [0.034, 5.835, 13.926], [1.337, 8.454, 13.941], [-1.269, 9.758, 13.949], [0.689, 3.878, 14.749], [-0.616, 1.265, 14.755], [1.992, 6.486, 14.763], [-1.924, 5.186, 14.741], [-3.228, 2.578, 14.761], [-0.623, 7.789, 14.754], [-4.534, 6.49, 14.742], [-5.843, 3.883, 14.762], [-3.23, 9.095, 14.754], [0.688, 7.142, 16.431], [-0.617, 4.531, 16.426], [-1.924, 1.919, 16.432], [-1.926, 8.447, 16.428], [-3.231, 5.838, 16.422], [-4.536, 3.226, 16.431], [-4.538, 9.756, 16.429], [-5.844, 7.145, 16.423], [-7.152, 4.533, 16.429], [1.344, 5.184, 17.259], [0.037, 2.574, 17.256], [2.648, 7.797, 17.259], [-1.271, 6.49, 17.259], [-2.576, 3.881, 17.256], [0.036, 9.103, 17.26], [-3.884, 7.796, 17.255], [-5.189, 5.187, 17.254], [-2.578, 10.41, 17.258], [1.341, 8.45, 18.936], [0.04, 5.842, 18.934], [-1.269, 3.228, 18.929], [-1.271, 9.758, 18.933], [-2.576, 7.146, 18.935], [-3.882, 4.535, 18.929], [-3.886, 11.064, 18.929], [-5.189, 8.453, 18.931], [-6.496, 5.838, 18.926], [1.995, 6.492, 19.771], [0.692, 3.881, 19.754], [-0.62, 1.264, 19.756], [-0.615, 7.796, 19.775], [-1.924, 5.192, 19.762], [-3.229, 2.577, 19.76], [-3.229, 9.105, 19.765], [-4.534, 6.489, 19.751], [-5.844, 3.876, 19.748], [-1.928, 1.919, 21.417], [0.692, 7.146, 21.466], [-0.612, 4.545, 21.422], [-4.537, 3.226, 21.426], [-1.918, 8.448, 21.441], [-3.223, 5.835, 21.443], [-7.162, 4.516, 21.416], [-4.539, 9.763, 21.442], [-5.844, 7.143, 21.411]]}}, {"contact_face": "(10-10)", "contact_strains_percent": [3.0, 0.3], "area_angstrom2": 76.9, "formula": "C54Ge40Si47W54", "electron_barrier_eV": 0.62, "hole_barrier_eV": 0.42, "interface_energy_J_per_m2": 2.54, "rough_electron_barriers_at_the_semiconductors_upper_and_lower_faces_from_the_field_in_its_middle_eV": [0.68, 0.56], "depth_of_the_deepest_atom_whose_bonding_differs_from_the_bulks_angstrom": 4.2, "k_mesh": [4, 4, 1], "largest_force_eV_per_angstrom": 0.029, "relaxation_settled": true, "thickest_mixed_layer_angstrom": 0.0, "contact_atoms": 108, "contact_atoms_over_3.6_angstrom_from_the_semiconductors": 73, "structure_from_the_learned_potential": {"lattice_angstrom": [[3.921, 7.841, 0.0], [-7.841, 3.921, 0.0], [2.519, 0.607, 38.703]], "species": ["C", "C", "C", "C", "C", "C", "C", "C", "C", "W", "W", "W", "W", "W", "W", "W", "W", "W", "C", "C", "C", "C", "C", "C", "C", "C", "C", "Si", "Si", "Si", "Si", "Si", "Si", "Ge", "Ge", "Ge", "Ge", "Ge", "Si", "Si", "Si", "Si", "Si", "Ge", "Ge", "Ge", "Ge", "Ge", "Si", "Si", "Si", "Si", "Si", "Ge", "Ge", "Ge", "Ge", "Ge", "Si", "Si", "Si", "Si", "Si", "Ge", "Ge", "Ge", "Ge", "Ge", "Si", "Si", "Si", "Si", "Si", "Ge", "Ge", "Ge", "Ge", "Ge", "Si", "Si", "Si", "Si", "Si", "Ge", "Ge", "Ge", "Ge", "Ge", "Si", "Si", "Si", "Si", "Si", "Ge", "Ge", "Ge", "Ge", "Ge", "Si", "Si", "Si", "Si", "Si", "Ge", "Ge", "Ge", "Ge", "Si", "Si", "Ge", "Si", "Si", "Si", "Si", "W", "W", "W", "W", "W", "W", "W", "W", "W", "C", "C", "C", "C", "C", "C", "C", "C", "C", "W", "W", "W", "W", "W", "W", "W", "W", "W", "C", "C", "C", "C", "C", "C", "C", "C", "C", "W", "W", "W", "W", "W", "W", "W", "W", "W", "C", "C", "C", "C", "C", "C", "C", "C", "C", "W", "W", "W", "W", "W", "W", "W", "W", "W", "C", "C", "C", "C", "C", "C", "C", "C", "C", "W", "W", "W", "W", "W", "W", "W", "W", "W"], "cartesian_positions_angstrom": [[-4.152, 10.375, -16.067], [-6.726, 5.183, -16.044], [-5.449, 7.767, -16.008], [-2.821, 6.476, -16.004], [-0.223, 5.154, -16.0], [-1.532, 9.075, -16.003], [-4.144, 3.855, -15.993], [-1.536, 2.536, -15.988], [1.09, 7.772, -15.985], [-7.398, 3.853, -14.483], [-4.807, 9.082, -14.366], [-4.821, 2.532, -14.337], [-3.457, 5.193, -14.323], [0.433, 6.449, -14.32], [-6.068, 6.488, -14.311], [-0.893, 3.846, -14.294], [-2.171, 7.77, -14.291], [-2.178, 1.234, -14.279], [-1.519, 5.793, -13.671], [-0.179, 1.85, -13.622], [-2.902, 9.783, -13.597], [2.444, 7.106, -13.569], [-0.214, 8.39, -13.533], [-2.909, 3.229, -13.503], [1.078, 4.473, -13.507], [-4.107, 7.186, -13.499], [-5.414, 4.5, -13.368], [-4.053, 10.608, -12.28], [-7.001, 5.009, -12.242], [-4.023, 3.796, -12.077], [0.035, 4.275, -11.967], [-0.781, 7.942, -11.82], [-3.394, 7.498, -11.784], [-0.075, 6.061, -10.457], [-0.193, 9.834, -10.458], [-3.819, 5.634, -10.406], [0.126, 2.347, -10.384], [-3.952, 9.41, -10.297], [-1.993, 1.96, -9.195], [1.889, 5.876, -9.065], [-5.791, 5.942, -9.015], [-1.938, 5.824, -8.979], [-2.014, 9.831, -8.957], [1.981, 7.866, -7.714], [-1.945, 3.845, -7.648], [1.966, 3.955, -7.601], [-5.912, 3.974, -7.616], [-1.961, 7.827, -7.611], [0.025, 7.845, -6.265], [-3.918, 3.915, -6.255], [-3.915, 7.853, -6.225], [-0.025, 0.015, -6.246], [-0.004, 3.902, -6.235], [-3.921, 1.96, -4.852], [-3.921, 5.881, -4.852], [-3.921, 9.802, -4.852], [0.0, 1.96, -4.852], [0.0, 5.881, -4.852], [1.96, 5.881, -3.465], [-1.96, 1.96, -3.465], [-1.96, 5.881, -3.465], [-1.96, 9.802, -3.465], [-5.881, 5.881, -3.465], [1.96, 7.841, -2.079], [-1.96, 3.921, -2.079], [-1.96, 7.841, -2.079], [-5.881, 3.921, -2.079], [1.96, 3.921, -2.079], [-3.921, 7.841, -0.693], [0.0, 0.0, -0.693], [0.0, 3.921, -0.693], [0.0, 7.841, -0.693], [-3.921, 3.921, -0.693], [-3.921, 9.802, 0.693], [0.0, 1.96, 0.693], [0.0, 5.881, 0.693], [-3.921, 1.96, 0.693], [-3.921, 5.881, 0.693], [-1.96, 5.881, 2.079], [-1.96, 9.802, 2.079], [-5.881, 5.881, 2.079], [1.96, 5.881, 2.079], [-1.96, 1.96, 2.079], [-1.96, 7.841, 3.465], [-5.881, 3.921, 3.465], [1.96, 3.921, 3.465], [1.96, 7.841, 3.465], [-1.96, 3.921, 3.465], [0.0, 3.921, 4.852], [0.0, 7.841, 4.852], [-3.921, 3.921, 4.852], [-3.921, 7.841, 4.852], [0.0, 0.0, 4.852], [-0.019, 5.835, 6.255], [-3.877, 2.036, 6.294], [-4.001, 5.854, 6.173], [-3.856, 9.824, 6.274], [-0.063, 1.944, 6.292], [-5.912, 5.232, 7.495], [-1.893, 10.582, 7.592], [1.99, 5.754, 7.597], [-2.085, 5.861, 7.575], [-2.017, 2.031, 7.846], [-1.67, 8.052, 8.329], [1.925, 7.708, 8.894], [-0.798, 3.685, 9.492], [1.616, 4.329, 9.467], [-5.261, 5.993, 9.644], [-2.922, 5.323, 9.76], [-5.56, 3.053, 10.033], [-2.934, 2.03, 10.196], [-0.35, 7.117, 10.222], [-0.21, 0.547, 10.252], [-2.985, 8.344, 10.288], [1.642, 7.782, 11.775], [0.326, 5.136, 11.791], [-4.888, 7.722, 11.806], [-0.988, 2.475, 11.842], [-6.184, 5.066, 11.843], [-3.584, 3.813, 11.863], [-0.956, 9.033, 11.892], [-3.546, 10.337, 11.896], [-2.253, 6.464, 11.908], [2.294, 5.767, 12.59], [0.986, 3.14, 12.602], [-1.605, 4.468, 12.654], [-4.236, 5.794, 12.668], [-2.914, 1.843, 12.72], [-0.309, 0.544, 12.724], [-0.299, 7.067, 12.731], [-2.932, 8.373, 12.752], [-5.531, 3.162, 12.747], [1.644, 4.465, 14.295], [2.945, 7.072, 14.328], [-2.267, 3.166, 14.343], [0.348, 1.858, 14.339], [0.35, 8.382, 14.355], [-4.882, 4.474, 14.356], [-0.958, 5.762, 14.356], [-2.274, 9.695, 14.364], [-3.589, 7.074, 14.361], [1.002, 6.416, 15.172], [-4.249, 9.036, 15.177], [-1.617, 7.726, 15.201], [-0.305, 3.808, 15.172], [-5.547, 6.429, 15.176], [-2.923, 5.117, 15.191], [-1.615, 1.195, 15.185], [-6.85, 3.815, 15.191], [-4.228, 2.506, 15.197], [-2.271, 6.424, 16.862], [0.345, 5.116, 16.852], [-4.891, 7.734, 16.853], [-3.576, 3.811, 16.861], [-0.962, 2.505, 16.856], [-6.195, 5.121, 16.856], [-0.964, 9.038, 16.863], [1.651, 7.729, 16.855], [-3.583, 10.346, 16.856], [-0.309, 7.073, 17.693], [2.299, 5.768, 17.692], [-2.929, 8.383, 17.692], [-1.615, 4.461, 17.693], [0.993, 3.156, 17.692], [-4.234, 5.771, 17.692], [-2.922, 1.847, 17.694], [-0.314, 0.542, 17.693], [-5.541, 3.156, 17.693], [-3.58, 7.078, 19.362], [-0.962, 5.769, 19.364], [1.646, 4.464, 19.364], [-4.886, 4.465, 19.36], [-2.268, 3.155, 19.362], [0.339, 1.851, 19.363], [-2.274, 9.691, 19.359], [0.344, 8.382, 19.362], [2.953, 7.077, 19.361], [-1.619, 7.728, 20.193], [0.994, 6.42, 20.205], [-4.236, 9.033, 20.195], [-2.922, 5.117, 20.19], [-0.314, 3.807, 20.205], [-5.542, 6.425, 20.194], [-4.232, 2.498, 20.186], [-1.619, 1.194, 20.204], [-6.852, 3.808, 20.19], [-4.888, 7.73, 21.872], [-2.266, 6.429, 21.872], [0.335, 5.114, 21.879], [-6.203, 5.122, 21.856], [-3.57, 3.807, 21.849], [-0.967, 2.5, 21.886], [-3.588, 10.34, 21.864], [-0.963, 9.032, 21.862], [1.65, 7.73, 21.879]]}, "structure_relaxed_in_r2scan": {"lattice_angstrom": [[3.921, 7.841, 0.0], [-7.841, 3.921, 0.0], [2.536, 0.57, 38.691]], "species": ["C", "C", "C", "C", "C", "C", "C", "C", "C", "W", "W", "W", "W", "W", "W", "W", "W", "W", "C", "C", "C", "C", "C", "C", "C", "C", "C", "Si", "Si", "Si", "Si", "Si", "Si", "Ge", "Ge", "Ge", "Ge", "Ge", "Si", "Si", "Si", "Si", "Si", "Ge", "Ge", "Ge", "Ge", "Ge", "Si", "Si", "Si", "Si", "Si", "Ge", "Ge", "Ge", "Ge", "Ge", "Si", "Si", "Si", "Si", "Si", "Ge", "Ge", "Ge", "Ge", "Ge", "Si", "Si", "Si", "Si", "Si", "Ge", "Ge", "Ge", "Ge", "Ge", "Si", "Si", "Si", "Si", "Si", "Ge", "Ge", "Ge", "Ge", "Ge", "Si", "Si", "Si", "Si", "Si", "Ge", "Ge", "Ge", "Ge", "Ge", "Si", "Si", "Si", "Si", "Si", "Ge", "Ge", "Ge", "Ge", "Si", "Si", "Ge", "Si", "Si", "Si", "Si", "W", "W", "W", "W", "W", "W", "W", "W", "W", "C", "C", "C", "C", "C", "C", "C", "C", "C", "W", "W", "W", "W", "W", "W", "W", "W", "W", "C", "C", "C", "C", "C", "C", "C", "C", "C", "W", "W", "W", "W", "W", "W", "W", "W", "W", "C", "C", "C", "C", "C", "C", "C", "C", "C", "W", "W", "W", "W", "W", "W", "W", "W", "W", "C", "C", "C", "C", "C", "C", "C", "C", "C", "W", "W", "W", "W", "W", "W", "W", "W", "W"], "cartesian_positions_angstrom": [[-4.19, 10.4, -16.016], [-6.772, 5.203, -15.993], [-5.494, 7.793, -15.964], [-2.873, 6.498, -15.965], [-0.257, 5.175, -15.949], [-1.564, 9.097, -15.953], [-4.182, 3.876, -15.938], [-1.581, 2.554, -15.924], [1.045, 7.79, -15.924], [-7.429, 3.87, -14.434], [-4.834, 9.106, -14.337], [-4.871, 2.549, -14.292], [-3.495, 5.213, -14.281], [0.386, 6.465, -14.283], [-6.118, 6.509, -14.288], [-0.929, 3.87, -14.254], [-2.228, 7.791, -14.298], [-2.214, 1.256, -14.237], [-1.573, 5.819, -13.665], [-0.197, 1.877, -13.591], [-2.947, 9.802, -13.569], [2.402, 7.101, -13.527], [-0.271, 8.405, -13.523], [-2.941, 3.235, -13.482], [1.044, 4.498, -13.485], [-4.143, 7.214, -13.474], [-5.468, 4.55, -13.324], [-4.089, 10.624, -12.246], [-7.036, 5.001, -12.206], [-4.043, 3.808, -12.044], [0.053, 4.216, -11.909], [-0.814, 7.958, -11.787], [-3.432, 7.527, -11.751], [-0.072, 6.052, -10.468], [-0.181, 9.836, -10.446], [-3.829, 5.645, -10.404], [0.127, 2.319, -10.334], [-3.976, 9.431, -10.261], [-1.996, 1.959, -9.145], [1.866, 5.885, -9.025], [-5.788, 5.921, -8.98], [-1.933, 5.815, -8.978], [-2.01, 9.823, -8.94], [1.979, 7.865, -7.681], [-1.946, 3.859, -7.632], [1.962, 3.948, -7.589], [-5.907, 3.956, -7.6], [-1.966, 7.817, -7.615], [0.015, 7.843, -6.258], [-3.919, 3.914, -6.245], [-3.914, 7.854, -6.223], [-0.019, 0.015, -6.234], [-0.005, 3.897, -6.227], [-3.921, 1.96, -4.852], [-3.921, 5.881, -4.852], [-3.921, 9.802, -4.852], [0.0, 1.96, -4.852], [0.0, 5.881, -4.852], [1.96, 5.881, -3.465], [-1.96, 1.96, -3.465], [-1.96, 5.881, -3.465], [-1.96, 9.802, -3.465], [-5.881, 5.881, -3.465], [1.96, 7.841, -2.079], [-1.96, 3.921, -2.079], [-1.96, 7.841, -2.079], [-5.881, 3.921, -2.079], [1.96, 3.921, -2.079], [-3.921, 7.841, -0.693], [0.0, 0.0, -0.693], [0.0, 3.921, -0.693], [0.0, 7.841, -0.693], [-3.921, 3.921, -0.693], [-3.921, 9.802, 0.693], [0.0, 1.96, 0.693], [0.0, 5.881, 0.693], [-3.921, 1.96, 0.693], [-3.921, 5.881, 0.693], [-1.96, 5.881, 2.079], [-1.96, 9.802, 2.079], [-5.881, 5.881, 2.079], [1.96, 5.881, 2.079], [-1.96, 1.96, 2.079], [-1.96, 7.841, 3.465], [-5.881, 3.921, 3.465], [1.96, 3.921, 3.465], [1.96, 7.841, 3.465], [-1.96, 3.921, 3.465], [0.0, 3.921, 4.852], [0.0, 7.841, 4.852], [-3.921, 3.921, 4.852], [-3.921, 7.841, 4.852], [0.0, 0.0, 4.852], [-0.02, 5.834, 6.26], [-3.882, 2.033, 6.257], [-4.025, 5.857, 6.174], [-3.86, 9.806, 6.275], [-0.075, 1.96, 6.295], [-5.934, 5.205, 7.49], [-1.876, 10.565, 7.56], [1.991, 5.703, 7.601], [-2.092, 5.986, 7.537], [-2.039, 2.027, 7.81], [-1.662, 8.131, 8.365], [2.031, 7.706, 8.793], [-0.796, 3.661, 9.557], [1.599, 4.268, 9.473], [-5.249, 5.934, 9.648], [-2.872, 5.332, 9.719], [-5.418, 3.115, 10.034], [-2.936, 2.078, 10.134], [-0.303, 7.096, 10.2], [-0.25, 0.51, 10.331], [-2.982, 8.29, 10.322], [1.608, 7.737, 11.87], [0.289, 5.114, 11.832], [-4.909, 7.711, 11.858], [-1.026, 2.455, 11.9], [-6.204, 5.054, 11.913], [-3.613, 3.786, 11.949], [-1.004, 9.009, 11.97], [-3.578, 10.31, 11.949], [-2.288, 6.422, 11.957], [2.273, 5.755, 12.636], [0.952, 3.112, 12.63], [-1.632, 4.446, 12.682], [-4.256, 5.761, 12.699], [-2.953, 1.815, 12.761], [-0.34, 0.527, 12.739], [-0.336, 7.05, 12.748], [-2.957, 8.343, 12.761], [-5.567, 3.136, 12.773], [1.614, 4.439, 14.35], [2.924, 7.058, 14.386], [-2.297, 3.136, 14.398], [0.314, 1.828, 14.386], [0.318, 8.357, 14.416], [-4.911, 4.447, 14.413], [-0.985, 5.744, 14.4], [-2.308, 9.668, 14.416], [-3.615, 7.052, 14.408], [0.974, 6.391, 15.216], [-4.274, 9.015, 15.222], [-1.65, 7.706, 15.239], [-0.329, 3.79, 15.21], [-5.572, 6.411, 15.214], [-2.953, 5.096, 15.229], [-1.642, 1.173, 15.227], [-6.879, 3.791, 15.236], [-4.258, 2.485, 15.243], [-2.3, 6.401, 16.902], [0.317, 5.094, 16.893], [-4.92, 7.711, 16.896], [-3.605, 3.789, 16.905], [-0.99, 2.481, 16.897], [-6.224, 5.099, 16.9], [-0.992, 9.015, 16.907], [1.624, 7.707, 16.9], [-3.612, 10.324, 16.901], [-0.336, 7.054, 17.731], [2.272, 5.748, 17.729], [-2.957, 8.363, 17.73], [-1.641, 4.441, 17.728], [0.966, 3.137, 17.728], [-4.261, 5.752, 17.729], [-2.949, 1.827, 17.732], [-0.34, 0.524, 17.731], [-5.569, 3.137, 17.732], [-3.608, 7.057, 19.404], [-0.989, 5.748, 19.405], [1.619, 4.443, 19.408], [-4.914, 4.445, 19.402], [-2.293, 3.134, 19.404], [0.31, 1.831, 19.407], [-2.301, 9.67, 19.402], [0.319, 8.36, 19.405], [2.926, 7.057, 19.406], [-1.646, 7.71, 20.229], [0.969, 6.401, 20.237], [-4.262, 9.016, 20.232], [-2.947, 5.098, 20.226], [-0.34, 3.79, 20.243], [-5.57, 6.407, 20.234], [-4.256, 2.48, 20.224], [-1.643, 1.175, 20.242], [-6.879, 3.791, 20.228], [-4.918, 7.712, 21.91], [-2.294, 6.405, 21.905], [0.308, 5.097, 21.914], [-6.233, 5.104, 21.896], [-3.594, 3.785, 21.881], [-0.989, 2.481, 21.931], [-3.614, 10.325, 21.899], [-0.99, 9.015, 21.892], [1.626, 7.708, 21.915]]}}], "notes_on_the_results": {"notes": ["the search could add or remove atoms at the chemical potentials given, as if from a reservoir, and the interface energy includes what that gained; had the two crystals been their only source, with pure elements left over, the same cells would give 2.59 J/m², or less if those elements reacted in turn"]}, "run_times": ["structure search with the learned potential PET-MAD, 8 runs (139 to 253 atoms): 806 to 1,467 s each on 16 vCPUs (AMD EPYC).", "r²SCAN relaxation in our DFT code (253 atoms): 442 s on 60 vCPUs (AMD EPYC).", "r²SCAN single point in our DFT code (253 atoms): 349 s on 60 vCPUs (AMD EPYC).", "r²SCAN relaxation in our DFT code, 3 runs (189 to 214 atoms): 410 to 782 s each on 16 vCPUs (AMD EPYC, Intel Xeon).", "r²SCAN single point in our DFT code, 3 runs (189 to 214 atoms): 287 to 515 s each on 16 vCPUs (AMD EPYC, Intel Xeon)."]}